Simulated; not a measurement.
{"formula": "Zr4CoAg", "space_group": "P4/mcc", "property": "orbital make-up of the electronic states", "method": {"name": "r²SCAN, with Löwdin's projections of the states", "program": "our DFT code", "known_error": "In our tests on 61 crystals, our DFT code and VASP agreed within 0.05 eV on a centre and 1 point on a share nine times in ten, but another choice of orbitals often changes a share by 10 to 60% of itself, and typically moves a centre by 0.1 eV, or by 0.3 for an early metal's d and 0.7 for a metal's p."}, "notes": ["Our DFT code projects the states on free atoms' orbitals, made orthogonal by Löwdin's method, and our own script averages over energy, so counts and shares are approximate.", "A shell's centre is the mean energy of the middle 80% of its filled states, over all its element's atoms, and its marks are the means around their 10% and 90% points. Its count includes its share of the bonds, so a formally empty shell has one too.", "Energies are from the Fermi level, and states are counted down to −12 eV, or −17 for Zr 4d. A shell may have gaps between its marks, so its centre is a mean and needn't be a level. Weight in a distant band can pull a mark far out, and the centre too.", "Densities of states are of both spins, and are converged to about 5%, except beside narrow peaks and in dips. Those at the Fermi level are averaged over about 0.1 eV, so beside a steep edge they take in its tail.", "The rest of the states lies in shells that aren't named, such as most elements' outer s, or in no orbital, as between the atoms. Most metals' empty p shells aren't projected on, so their neighbours' counts and shares take in part of that weight.", "The remaining notes are on the crystal's structure and ground state.", "r²SCAN puts the magnetic metals Cr, Fe and Co too low in energy beside many of their compounds, so one that has been made can seem unstable, most of all where that element is among its competing phases."], "values": {"filled_shells": {"Zr 4d": {"electrons_per_atom": 3.1, "centre_eV": -1.47, "lower_mark_eV": -3.7, "upper_mark_eV": -0.2}, "Co 3d": {"electrons_per_atom": 7.9, "centre_eV": -2.07, "lower_mark_eV": -2.9, "upper_mark_eV": -1.0}, "Ag 4d": {"electrons_per_atom": 9.7, "centre_eV": -5.68, "lower_mark_eV": -6.4, "upper_mark_eV": -4.7}}, "states_at_the_fermi_level_per_eV_per_atom": 1.0, "mean_states_per_eV_per_atom_in_ranges_from_the_fermi_level": {"−1.5 to 0 eV": 1.14, "−0.3 to 0 eV": 1.11, "0 to 0.3 eV": 1.24, "0 to 1.5 eV": 1.08}, "shares_at_the_fermi_level_percent": {"Zr 4d": 70, "Co 3d": 12, "Ag 4d": 1, "the rest": 17}, "states_at_the_fermi_level_per_eV_per_atom_of_its_element": {"Zr 4d": 1.05, "Co 3d": 0.71, "Ag 4d": 0.06}}, "structure": {"cell": {"a": 6.613, "c": 5.454}, "sites": [["Zr", "8m", 0.1442, 0.3193, 0], ["Co", "2a", 0, 0, 0.25], ["Ag", "2c", 0.5, 0.5, 0.25]], "relaxed_in": "r²SCAN", "starting_structure": "a calculated one from the Alexandria database"}, "ground_state": {"method": "r²SCAN", "program": "our DFT code", "energy_above_hull_meV_per_atom": 65, "magnetic_order": "none"}, "notes_on_the_results": {"notes": ["Within 1.5 eV of the Fermi level the density of states, per eV and atom and averaged over about 0.1 eV, is highest (1.64) at −0.65 eV. It stays above half of that from −1.13 to +1.43 eV. Within 1.5 eV of the Fermi level it is lowest (0.65) at the upper end of that range."]}, "run_times": {"this_property": ["Our DFT code, r²SCAN single point with density of states (12 atoms, 252 k-points, 1,200-point k-mesh for the density of states): 75 s on 16 vCPUs (Intel Xeon)."]}}